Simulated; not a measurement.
{"formula": "SrCo3(P2O7)2", "space_group": "P2_1/c", "property": "a calculation that gave no result", "of": {"calculation": "the dielectric response"}, "method": {"name": "the dielectric response, for the crystal as relaxed in r²SCAN+U (U = 2.3 eV on Co)", "program": "dft"}, "notes": ["Perturbation theory here doesn't take r²SCAN+U with spin. So this calculation moves atoms for the vibrations and the Born charges, and takes the electronic permittivity from HSE06, or failing that from PBEsol. It also repeats the whole in PBEsol, for comparison.", "The remaining notes are on the crystal's structure and ground state.", "In our tests on oxides, the gap in r²SCAN with a U missed measured ones by 0.5 eV on average, and was about as often too wide as too narrow.", "r²SCAN+U can choose the wrong magnetic order, or give one to a crystal that really has none."], "structure": {"cell": {"a": 7.483, "b": 7.739, "c": 9.539, "beta": 112.11}, "sites": [["Sr", "2a", 0, 0, 0], ["Co", "2b", 0.5, 0, 0], ["Co", "4e", 0.3137, 0.1257, 0.4731], ["P", "4e", 0.1037, 0.0571, 0.7022], ["P", "4e", 0.3889, 0.704, 0.1941], ["O", "4e", 0.098, 0.5164, 0.8051], ["O", "4e", 0.122, 0.1784, 0.5843], ["O", "4e", 0.1832, 0.629, 0.179], ["O", "4e", 0.2295, 0.1161, 0.8642], ["O", "4e", 0.3438, 0.6242, 0.6125], ["O", "4e", 0.4735, 0.5776, 0.1134], ["O", "4e", 0.5003, 0.711, 0.3646]], "relaxed_in": "r²SCAN+U (U = 2.3 eV on Co)", "starting_structure": "a measured one from the Crystallography Open Database"}, "ground_state": {"method": "r²SCAN+U", "program": "dft", "energy_above_hull_meV_per_atom": 0, "magnetic_order": "antiferromagnetic"}, "notes_on_the_results": {"notes": ["It was stopped before it finished."]}, "run_times": {"this_calculation": ["r²SCAN+U finite-difference Γ-point phonons with their ground state, unfinished (44 atoms, 3×3×3 k-mesh, spin-polarised): 5.0 h on 16 vCPUs (Intel Xeon)."]}}